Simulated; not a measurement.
{"formula": "ZnCo4Se8", "space_group": "F-43m", "property": "band gap", "method": {"name": "HSE06, without phonons or spin–orbit coupling", "program": "dft", "known_error": "In our tests HSE06 closed several narrow gaps, of up to 0.3 eV, and an optical one of 0.75 eV. A zero can also be false where the real crystal has a lower symmetry."}, "notes": ["The calculation keeps the crystal's symmetry, so it could miss a gap that needs orbitals or charges to order, or atoms to pair."], "structure": {"cell": {"a": 9.989}, "sites": [["Zn", "4a", 0, 0, 0], ["Co", "16e", 0.3779, 0.3779, 0.3779], ["Se", "16e", 0.1386, 0.1386, 0.1386], ["Se", "16e", 0.6131, 0.6131, 0.6131]], "relaxed_in": "r²SCAN", "starting_structure": "a guess, made by putting other elements into a known structure and scaling its cell"}, "values": {"band_gap_eV": 0.0}, "ground_state": {"method": "r²SCAN", "program": "dft", "energy_above_hull_meV_per_atom": 49, "band_gap_eV": 0.0, "magnetic_order": "none"}, "run_times": {"this_property": ["HSE06 single point with band energies (13 atoms, 4×4×4 k-mesh, bands at 2 k-points): 29 s on 16 vCPUs (AMD EPYC).", "HSE06 single point (13 atoms, 4×4×4 k-mesh): 26 s on 16 vCPUs (AMD EPYC).", "Together these used 15 vCPU-minutes."]}}